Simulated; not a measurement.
{"formula": "C10H13BiCl2O2", "space_group": "P-1", "property": "band gap under pressure", "method": {"name": "r²SCAN+rVV10, from cells of slightly less and more volume with the shape and atoms relaxed, at 0 K", "program": "dft", "known_error": "In our tests of r²SCAN on nine mostly stiff crystals without moments, the gap's dE/d ln V was on average 1.0 eV from the measured one and its dE/dP 7 meV per GPa, though a soft crystal's error per GPa can be many times that."}, "notes": ["Its molecules, chains or layers are only weakly bound to one another, so the modulus, and any slope per GPa, is rough.", "The slopes leave out spin–orbit coupling, which can change them.", "The remaining notes are on the crystal's structure and ground state.", "In a crystal of molecules, the gap in r²SCAN+rVV10 was typically 35 to 45% narrower than by G₀W₀ in our tests.", "With spin–orbit coupling a gap in r²SCAN+rVV10 is usually too narrow, so it needn't be nearer the real one than the gap without."], "caution": "Some of these results are doubtful; see the notes after them.", "values": {"gap_slope_with_pressure_meV_per_GPa": -5.3, "gap_slope_with_log_volume_eV": 0.06, "least_direct_gap_slope_with_log_volume_eV": 0.1, "hydrostatic_bulk_modulus_GPa": 12.2}, "structure": {"cell": {"a": 8.327, "b": 8.783, "c": 9.289, "alpha": 66.95, "beta": 78.52, "gamma": 76.65}, "sites": [["H", "2i", 0.001, 0.5071, 0.2108], ["H", "2i", 0.0271, 0.2864, 0.2541], ["H", "2i", 0.0904, 0.7505, 0.933], ["H", "2i", 0.1128, 0.7957, 0.0988], ["H", "2i", 0.1303, 0.5941, 0.3741], ["H", "2i", 0.1996, 0.3931, 0.1618], ["H", "2i", 0.2401, 0.0278, 0.0524], ["H", "2i", 0.2919, 0.7094, 0.9944], ["H", "2i", 0.3225, 0.4848, 0.3118], ["H", "2i", 0.317, 0.6616, 0.527], ["H", "2i", 0.3717, 0.2846, 0.988], ["H", "2i", 0.3909, 0.5739, 0.7956], ["H", "2i", 0.4177, 0.9526, 0.941], ["C", "2i", 0.0869, 0.3877, 0.2462], ["C", "2i", 0.1711, 0.7929, 0.9834], ["C", "2i", 0.214, 0.4729, 0.4023], ["C", "2i", 0.2658, 0.4191, 0.5628], ["C", "2i", 0.2647, 0.2541, 0.6671], ["C", "2i", 0.2937, 0.0304, 0.9341], ["C", "2i", 0.3015, 0.2058, 0.8206], ["C", "2i", 0.3139, 0.5336, 0.6089], ["C", "2i", 0.345, 0.3216, 0.8679], ["C", "2i", 0.3544, 0.4838, 0.7607], ["Bi", "2i", 0.2257, 0.059, 0.5837], ["O", "2i", 0.1283, 0.35, 0.3996], ["O", "2i", 0.191, 0.9589, 0.8791], ["Cl", "2i", 0.1029, 0.9244, 0.3357], ["Cl", "2i", 0.4692, 0.1486, 0.3109]], "relaxed_in": "r²SCAN+rVV10", "starting_structure": "a measured one from the Crystallography Open Database"}, "ground_state": {"method": "r²SCAN+rVV10", "program": "dft", "energy_above_hull_meV_per_atom": 192, "band_gap_eV": 3.68, "band_gap_with_spin_orbit_eV": 3.24, "magnetic_order": "none"}, "notes_on_the_results": {"notes": ["With 2% less and more volume (steps of 0.02 in ln V), and the shape and atoms relaxed, the pressure changes by +0.26 and −0.23 GPa, which is a bulk modulus of 12.2 GPa. Each 1% of volume changes a by 0.16%, b by 0.57% and c by 0.37%, and the angles too.", "The r²SCAN+rVV10 gap changes by −1 meV when squeezed and by +2 meV when stretched, so dE/d ln V is 0.06 eV and dE/dP is −5.3 meV per GPa.", "The least direct gap changes by −1 meV when squeezed and by +3 meV when stretched, so its dE/d ln V is 0.10 eV and its dE/dP is −7.9 meV per GPa. The two sides differ, so that slope is rough.", "A slope of under 1 eV in the volume is within the method's error, so even its sign is unsure."]}, "run_times": {"this_property": ["r²SCAN+rVV10 relaxation in a fixed cell, 11 runs (56 atoms, 80 k-points): from 61 s (1 step) to 4.1 min (9 steps) on 16 vCPUs (Intel Xeon), summing to 23 min.", "r²SCAN+rVV10 single point with band energies, 3 runs (56 atoms, bands at 67 k-points): from 30 s (18 k-points) to 31 s (3×3×3 k-mesh) on 16 vCPUs (Intel Xeon), summing to 92 s.", "Together these used 6.4 vCPU-hours."]}}